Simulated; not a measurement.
{"formula": "MgNi2Al2", "space_group": "P4/mbm", "property": "Bader charges", "method": {"name": "r²SCAN, with Bader's analysis of the density", "program": "our DFT code", "known_error": "In our tests on over 100 crystals, our DFT code's and VASP's mean charges of an element differed by 0.01 e in the median, and by about 0.3 e at most, in perchlorates, where our DFT code's match a calculation with all the electrons."}, "notes": ["A Bader charge is not an oxidation state: in a salt it's usually smaller, and in an alloy it also counts how the atoms share the space.", "Our own script averages the atoms' charges, and gives any maximum of the density on a bond between two like atoms of a non-metal or metalloid to those atoms.", "Electrons between the atoms, as in an electride, count as an atom's unless the density has a maximum there."], "values": {"mean_charges_e": {"Mg": 1.54, "Ni": -2.26, "Al": 1.49}, "mean_basin_volumes_Å3": {"Mg": 6.0, "Ni": 22.1, "Al": 8.6}}, "structure": {"cell": {"a": 6.932, "c": 2.802}, "sites": [["Mg", "2a", 0, 0, 0], ["Ni", "4g", 0.1443, 0.6443, 0], ["Al", "4h", 0.3516, 0.8516, 0.5]], "relaxed_in": "r²SCAN", "starting_structure": "a calculated one from the Alexandria database"}, "ground_state": {"method": "r²SCAN", "program": "our DFT code", "energy_above_hull_meV_per_atom": 81, "magnetic_order": "none"}, "run_times": {"this_property": ["Our DFT code, r²SCAN single point with Bader charges (10 atoms, 600 k-points): 33 s on 4 vCPUs (AMD EPYC)."]}}